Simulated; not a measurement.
{"defect": "B in place of Si", "passivant": "H", "place": "0.0 Å into the Si₀.₇₅Ge₀.₂₅ from interface 1, the upper (001) face of Si₀.₇₅Ge₀.₂₅ under SiO₂", "stack": "HfO₂/SiO₂ on Si₀.₇₅Ge₀.₂₅(001)", "series": ["H beside B on the Si site of Si₀.₇₅Ge₀.₂₅ in a stack of HfO₂/SiO₂ on Si₀.₇₅Ge₀.₂₅(001), by its depth at interface 1, the upper (001) face of Si₀.₇₅Ge₀.₂₅ under SiO₂"], "model": "The clean cell has 289 atoms and is 10.9 × 10.9 Å in the plane. It repeats 16 Å of Si₀.₇₅Ge₀.₂₅, 6 Å of amorphous SiO₂, 10 Å of amorphous HfO₂ and 6 Å of amorphous SiO₂, with no vacuum. The cell is a periodic stack of 16 Å of Si₀.₇₅Ge₀.₂₅(001), at Si's r²SCAN lattice in the plane, and 10 Å of amorphous HfO₂, of about 9.5 g/cm³, with 6 Å of amorphous SiO₂ between them on each side. The alloy is ordered, and its outermost plane on each face is all Si. The channel's two faces have 24 Si–O and 4 Si–H bonds, and 2 Si–Si between their own atoms. The film has just enough oxygen to close every shell. The learned potentials NEP89 and PET-MAD melted the film and cooled it over about 160 ps, with restraints that kept the faces' chosen bonds, the layers and a small dipole, and kept it from crystallising. It was chosen from several such quenches for a clean gap and a weak field in the channel, in r²SCAN, as HfO₂/SiO₂ on Si(001), whose elements were then changed. r²SCAN made and undid 12 defects in it, to let it settle, and relaxed its atoms and its period. A real interface has many local structures, and this is only one model.", "method": "Plane-wave PAW DFT in our DFT code, with waves that fade out about a cutoff of 510 eV and end at 561, the one k-point (¼, ¼, ¼) and 0.01 eV of Gaussian smearing. The meta-GGA r²SCAN and the screened hybrid HSE06 each relaxed all the atoms, at a fixed lattice. The learned potential PET-MAD, which knows no charge, relaxed 50 starts of the bare defect and 80 with the passivant, and proposed their forms. Rough neutral single points, and then the relaxed states' orbitals, suggested which charges could be stable with the Fermi level between about -1.6 and 2.5 eV on HSE06's scale below. No charge past ±4 was tried, nor past ±2 in a cell that differs from the clean one only by an O atom or an added H. r²SCAN relaxed the likeliest forms, and any that were built by rule, with the charge +1, 0 or −1 when bare and +2, +1, 0, −1 or −2 with the passivant. In each charge that the bare defect or the passivated one held, it also relaxed any new form among the lowest two that another learned potential found from those forms and 32 or more distortions. For the bare and the passivated defect that search had two rounds, whose starts and forms are counted together, repeats included. The second had more and other distortions, and handed up to twice as many forms to r²SCAN. HSE06 relaxed the lowest of them, and further starts. Each charge's lowest state was then solved again with a free spin and a search for lower electronic states. A charge counts only if it stays at the defect, and its periodic images are removed by this study's own solution of Komsa and Pasquarello's model for layered dielectrics. The single points are only of the charges that HSE06 holds. So small a cell can't show a shallow level. A layer's band edges are calculated apart, in the same functional on a k-mesh, and lined up by the potential at its inner atoms. They are the bulk material's, and lack a thin layer's confinement, though a monolayer's are those of the lone sheet. A crystal's have r²SCAN's shift from spin–orbit coupling, which nothing else has, and a glass's lie in the tails of its bands. No energy has vibrations or temperature.", "known_errors": "Against 10 measured activation energies of H₂'s reaction with dangling bonds and of the H's loss, with zero-point terms, HSE06 was 0.35 eV off on average (16% of their size). That missed our marks, but beat predicting no change between like cases. The others' mean misses were: HISS 0.36 eV (17%), r²SCAN 0.39 eV (18%). At the Si and Ge of a channel, its barriers counted from H₂ in the gas were on average 0.33 eV too low (21%), and its energies to free an H atom 0.48 eV too high (18%). Some of the measured barriers count from H₂ dissolved in the oxide, which could move that first error by 0.1 eV (6%) either way. Those are all in Si, SiGe, SiC or SiO₂, and no other material's, passivant's or step's energy was checked. r²SCAN's anharmonic X–H stretches were on average 2.6% from 12 measured ones, some of them on free surfaces. That failed our check, as it did no better between like cases than predicting no change. Against 10 measured levels of dangling bonds at Si and SiC under SiO₂, HSE06 was 0.58 eV off on average (28% of the gap). That failed our check, as it did no better between like cases than predicting no change. On Si its +1/0 levels were on average 0.31 eV too low (28%), and its 0/−1 levels 0.13 eV too high (12%). On SiC those of a C adatom over a second-layer C, which may not be the measured centre, were 2.01 eV too high (62%). Against 46 measured levels of main-group defects in bulk crystals, placed in the middle of such stacks' channels, HSE06 gave a value for 43, and was 0.13 eV off on average (7% of the gap). That missed our marks, but beat predicting no change between like cases. Against 24 measured levels of transition metals placed likewise, HSE06 was 0.18 eV off on average (13% of the gap). That passed our check. Against 9 measured levels in insulators, which are less surely assigned, HSE06 gave a value for 7, and was 0.54 eV off on average (8% of the insulator's calculated gap), mostly too low. That missed our marks, but beat predicting no change between like cases. Against 36 measured valence offsets at insulators, HSE06 was 0.73 eV off on average (36% of their size), mostly too low. That missed our marks, but beat predicting no change between like cases. HSE06's isotropic hyperfine couplings were a median of 22% from 9 measured ones. That missed our marks, but beat predicting no change between like cases. This stack's HSE06 barrier for holes from amorphous HfO₂ into amorphous SiO₂, as a mean over its interfaces, is 0.54 eV (53%) under the median of 2 laboratories' measurements. A 4×4 k-mesh moved r²SCAN's formation energies of seven defects by up to 0.03 eV (about 1%) in a stack on Si that is 12 Å wide, and a Si vacancy's by 0.18 eV (about 5%) in one of 11 Å. The search for forms had one round unless the method says two, and it can miss a lower one, above all in a glass. After one round, a harder search put some charge over 0.1 eV lower in r²SCAN in 18 of 70 random defects, by 0.55 eV on average (19% of those formation energies) and up to 1.3. After two, a third round did so in 8 of 50 others, by 0.47 eV on average (23% of those formation energies) and up to 1.0. A state with fewer than two unpaired electrons had our DFT code's light search for lower electronic states, and its standard one lowered none of 180 such states. In 139 defects, VASP's r²SCAN levels on the same structures differed by 0.02 eV on average (0.8% of the first layer's HSE06 gap). In 73 cases drawn at random, a wider search from another seed found a passivated form over 0.1 eV lower in r²SCAN for 21, by up to 3.44 eV (74% of its binding energy). In 69 cases, VASP's r²SCAN binding energy on the same structures differed by 0.03 eV on average (0.5%).", "notes": ["The lone interstitial: In HSE06's charge +1 it brings the new bonds Si39–H290 and Si47–H290. In HSE06's charge −1 it brings the new bond Si52–H290.", "At a level outside the gap of Si₀.₇₅Ge₀.₂₅, one of the two charges would in time give its carrier to those bands. It stays at the defect here, since this thin cell's gap is wider or its own atoms hold it.", "Bare: In HSE06 these atoms have left their sites in the clean stack, by up to 2.0 Å: in charge +1, O106. The energies and levels of such a charge include that rearrangement."], "conventions": "Edges, levels and orbitals count from each functional's own valence edge of Si₀.₇₅Ge₀.₂₅, where that layer comes nearest to the bare defect, though a lone interstitial inside that layer counts from the edge at its own place. A built-in field makes that edge vary with depth, which moves any energy that changes the charge. A binding energy is what it takes to remove the passivant, and a reaction energy is negative where passivation gives energy off. An energy at an edge or at mid-gap has the Fermi level there in Si₀.₇₅Ge₀.₂₅, and each defect in its lowest held charge. Atoms keep their numbers in the clean stack, added ones follow those, and z runs across the layers. Each near atom is at its periodic image nearest the defect, so a bond may cross the cell's edge. An IAO charge is an atom's charge in our DFT code's intrinsic atomic orbitals.", "band_edges_eV": {"HSE06": {"Si₀.₇₅Ge₀.₂₅": {"valence": 0.0, "conduction": 0.91}, "amorphous SiO₂": {"valence": -4.21, "conduction": 3.26}, "amorphous HfO₂": {"valence": -3.45, "conduction": 2.1}}, "HISS": {"Si₀.₇₅Ge₀.₂₅": {"valence": 0.0, "conduction": 1.17}, "amorphous SiO₂": {"valence": -4.73, "conduction": 3.81}, "amorphous HfO₂": {"valence": -3.9, "conduction": 2.45}}, "TASK": {"Si₀.₇₅Ge₀.₂₅": {"valence": 0.0, "conduction": 0.84}, "amorphous SiO₂": {"valence": -3.99, "conduction": 4.51}, "amorphous HfO₂": {"valence": -3.18, "conduction": 2.13}}, "r²SCAN": {"Si₀.₇₅Ge₀.₂₅": {"valence": 0.0, "conduction": 0.57}, "amorphous SiO₂": {"valence": -3.6, "conduction": 2.76}, "amorphous HfO₂": {"valence": -2.92, "conduction": 1.53}}, "G₀W₀ from HSE06, in the bulk crystal, on HSE06's scale, with no like correction to the defect's levels": {"known_error": "G₀W₀'s edges aren't shown to be better than the hybrids'. It has no vertex terms or vibrations, its gap of Si is 1.41 eV, or 26% over the 1.12 measured at room temperature, and a start from r²SCAN made seven crystals' gaps 6 to 15% narrower.", "Si₀.₇₅Ge₀.₂₅": {"valence": -0.55, "conduction": 0.63}}}, "binding_energy_eV": {"against a free H atom": {"with both in charge 0": {"HSE06": 3.16, "HISS": 3.26, "r²SCAN": 3.14}, "at the valence edge": {"HSE06": 3.16, "HISS": 3.26, "r²SCAN": 3.14}, "at mid-gap": {"HSE06": 3.04, "HISS": 3.26, "r²SCAN": 3.02}, "at the conduction edge": {"HSE06": 2.58, "HISS": 2.69, "r²SCAN": 2.74}}, "against interstitial H, as found at one place 6.6 Å into the Si₀.₇₅Ge₀.₂₅": {"at the valence edge, where HSE06 gives that the charge +1": {"HSE06": 1.97, "r²SCAN": 2.05}, "at mid-gap, where HSE06 gives that the charge +1": {"HSE06": 2.3, "r²SCAN": 2.21}, "at the conduction edge, where HSE06 gives that the charge −1": {"HSE06": 1.47, "r²SCAN": 1.66}}}, "reaction_energy_at_mid-gap_eV": {"exchanging atoms with H₂ molecules": {"HSE06": -0.77, "HISS": -0.99, "r²SCAN": -0.69}}, "effect on the gap of Si₀.₇₅Ge₀.₂₅": {"bare, it has a deep level in the gap; with the passivant, it is neutral across the gap": ["HSE06", "HISS", "TASK", "r²SCAN"]}, "lowest_held_charges_as_the_Fermi_level_rises_through_that_gap": {"bare": {"HSE06": ["0", "−1"], "HISS": ["0", "−1"], "TASK": ["0", "−1"], "r²SCAN": ["0", "−1"]}, "passivated": {"HSE06": ["0"], "HISS": ["0"], "TASK": ["0"], "r²SCAN": ["0"]}}, "charge_transition_levels_eV": {"bare": {"+1/0": {"HSE06": -1.01, "HISS": -1.0, "TASK": -1.36}, "0/−1": {"HSE06": 0.33, "HISS": 0.6, "TASK": 0.2, "r²SCAN": 0.16}}, "passivated": {"0/−2": {"HSE06": 1.66, "HISS": 1.99, "TASK": 1.66, "r²SCAN": 1.36}}}, "agreement_of_the_functionals": {"spread_of_the_binding_energy_at_mid-gap": "0.24 eV, or 8% of HSE06's binding energy", "all_give_the_reaction_with_the_elements_one_sign": true}, "bare_at_mid-gap_in_HSE06": [{"charge": "−1", "net_spin_moment_mu_B": 0, "atoms": [{"atom": "B290", "bonds_angstrom": {"O106": 1.43, "O99": 1.43, "Si84": 2.155, "Si85": 2.246}, "bond_angles_degrees": [102.3, 106.2, 107.6, 110.5, 112.6, 117.8], "iao_charge": 0.15}], "new_bonds_angstrom": {"Si84–B290": 2.16, "Si85–B290": 2.25, "O99–B290": 1.43, "O106–B290": 1.43}, "largest_move_of_a_host_atom_angstrom": {"within 5 Å": 0.25, "beyond": 0.07}, "included_correction_for_periodic_images_eV": -0.04}], "passivated_in_HSE06": [{"charge": "0", "net_spin_moment_mu_B": 0, "atoms": [{"atom": "B290", "bonds_angstrom": {"O106": 1.357, "O99": 1.36, "Si84": 2.076}, "bond_angles_degrees": [116.2, 119.3, 123.3], "iao_charge": 0.36}, {"atom": "H291", "bonds_angstrom": {"Si85": 1.487}, "iao_charge": -0.09}], "new_bonds_angstrom": {"Si84–B290": 2.08, "Si85–H291": 1.49, "O99–B290": 1.36, "O106–B290": 1.36}, "largest_move_of_a_host_atom_angstrom": {"within 5 Å": 0.31, "beyond": 0.22}, "included_correction_for_periodic_images_eV": 0.0, "near_atoms_angstrom": {"H291": [0.24, -0.85, -0.51], "B290": [-0.24, 0.85, 0.51], "O99": [1.05, 1.28, 0.61], "O106": [-0.81, 0.22, 1.57], "Si84": [-1.52, 1.43, -1.02], "Si85": [1.22, -1.56, -1.37], "Si160": [-0.54, -0.69, 2.87], "O220": [0.63, -1.76, 2.53], "Si96": [2.29, 2.31, 0.28], "Ge80": [2.48, -0.04, -2.71], "Ge79": [-0.18, 2.67, -2.58], "O101": [-2.79, -2.18, 1.2], "Si76": [-2.79, 0.04, -2.55], "Si94": [2.88, -2.59, -0.05], "Si77": [-0.18, -2.87, -2.69], "O169": [0.09, 0.15, 4.1], "Si92": [-2.61, 3.3, 0.0], "O105": [2.28, -3.29, 1.3], "Ge87": [1.17, 4.03, -1.02]}}, {"charge": "−2", "net_spin_moment_mu_B": 0, "atoms": [{"atom": "B290", "bonds_angstrom": {"O99": 1.429, "O106": 1.437, "Si84": 2.139, "Si85": 2.229}, "bond_angles_degrees": [100.6, 103.3, 109.1, 112.3, 113.2, 118.6], "iao_charge": 0.12}, {"atom": "H291", "bonds_angstrom": {"Si84": 1.526}, "iao_charge": -0.17}, {"atom": "Ge79", "bonds_angstrom": {"Si71": 2.391, "Si68": 2.405, "Ge87": 2.502}, "bond_angles_degrees": [99.4, 105.4, 106.4], "iao_charge": -0.27, "iao_charge_in_the_clean_stack": -0.09}, {"atom": "Si84", "bonds_angstrom": {"H291": 1.526, "B290": 2.139, "Si92": 2.404, "Si76": 2.42}, "bond_angles_degrees": [92.1, 92.8, 99.9, 115.2, 120.4, 122.1], "iao_charge": 0.16, "iao_charge_in_the_clean_stack": -0.1}], "new_bonds_angstrom": {"Si84–B290": 2.14, "Si84–H291": 1.53, "Si85–B290": 2.23, "O99–B290": 1.43, "O106–B290": 1.44}, "broken_bonds_angstrom": {"Ge79–Si84": 2.82}, "largest_move_of_a_host_atom_angstrom": {"within 5 Å": 0.71, "beyond": 0.24}, "localised_orbitals": [{"eV": 0.66, "spin": "both", "filling": 1.0, "share_on_the_near_atoms": 0.56, "largest_shares": {"Ge79": 0.22, "H291": 0.08, "Si84": 0.06, "Si68": 0.06}}], "included_correction_for_periodic_images_eV": -0.24}], "hydrogen's_vibrations_in_r²SCAN": {"charge": "0", "stretches_with_only_that_bond's_atoms_moving_per_cm": [{"bond": "Si85–H291", "length_angstrom": 1.488, "with_H": {"harmonic": 2157, "anharmonic_fundamental": 2078}, "with_D": {"harmonic": 1552, "anharmonic_fundamental": 1511}}], "harmonic_modes_of_its_H_with_all_other_atoms_held_per_cm": [530, 664, 2124], "their_zero_point_energy_eV": {"H": 0.206, "D": 0.145}}, "higher_forms_with_the_passivant": {"charge 0": {"r²SCAN": [{"eV_higher": 0.32, "net_spin_moment_mu_B": 0, "new_bonds_angstrom": {"Si84–H291": 1.48, "Si85–B290": 2.09, "O99–B290": 1.36, "O106–B290": 1.37}}, {"eV_higher": 0.75, "net_spin_moment_mu_B": 0, "new_bonds_angstrom": {"Si84–O106": 1.66, "Si85–H291": 1.47, "O99–B290": 1.37, "O106–B290": 1.36, "Si160–B290": 2.04}, "broken_bonds_angstrom": {"O106–Si160": 2.93}}, {"eV_higher": 0.99, "net_spin_moment_mu_B": 0, "new_bonds_angstrom": {"Si84–O99": 1.65, "Si85–H291": 1.48, "Si96–B290": 2.1, "O99–B290": 1.35, "O106–B290": 1.35}, "broken_bonds_angstrom": {"Si96–O99": 2.95}}, {"eV_higher": 1.26, "net_spin_moment_mu_B": 0, "new_bonds_angstrom": {"Si84–B290": 2.14, "Si85–B290": 2.16, "O99–B290": 1.41, "O106–B290": 1.7, "O106–H291": 0.98}}, {"eV_higher": 1.41, "net_spin_moment_mu_B": 0, "new_bonds_angstrom": {"Si84–B290": 2.12, "Si85–B290": 2.18, "O99–B290": 1.7, "O99–H291": 0.97, "O106–B290": 1.41}}, {"eV_higher": 1.65, "net_spin_moment_mu_B": 0, "new_bonds_angstrom": {"Si84–B290": 2.15, "Si85–B290": 2.21, "O99–B290": 1.44, "O101–H291": 1.04, "O106–B290": 1.52}}, {"eV_higher": 2.02, "net_spin_moment_mu_B": 0, "new_bonds_angstrom": {"Si84–B290": 2.11, "O99–B290": 1.42, "O106–B290": 1.45, "O220–H291": 1.01}}, {"eV_higher": 2.18, "net_spin_moment_mu_B": 0, "new_bonds_angstrom": {"Si84–B290": 2.15, "Si85–B290": 2.21, "O99–B290": 1.44, "O106–B290": 1.47, "O169–H291": 0.97}}]}}, "charges_tried_and_not_held_with_the_passivant": {"HSE06": {"−1": "an electron lay in the stack's own empty states, wholly or in part"}, "r²SCAN": {"+2": "a hole lay in the stack's own filled states, wholly or in part", "+1": "a hole lay in the stack's own filled states, wholly or in part", "−1": "an electron lay in the stack's own empty states, wholly or in part"}}, "run_times": ["r²SCAN relaxation in our DFT code, 42 runs (289 to 290 atoms): 197 to 916 s each on 16 vCPUs (AMD EPYC, Intel Xeon, Intel Xeon 6975P-C).", "search of the defect's forms with the learned potential PET-MAD, 6 runs (289 to 290 atoms): 376 to 715 s each on 16 vCPUs (AMD EPYC).", "r²SCAN single point with a search for lower states in our DFT code, 12 runs (289 to 290 atoms): 239 to 2,394 s each on 32 vCPUs (AMD EPYC, Intel Xeon).", "r²SCAN rough single points on the proposed forms in our DFT code, 13 runs (289 to 290 atoms): 54 to 465 s each on 16 vCPUs (AMD EPYC, Intel Xeon).", "r²SCAN relaxation in our DFT code, 14 runs (289 to 290 atoms): 179 to 2,050 s each on 32 vCPUs (AMD EPYC, Intel Xeon).", "relaxations with a learned potential, and not DFT, 16 runs (289 to 290 atoms): 5 to 17 s each on one shared H100.", "r²SCAN single point with a search for lower states in our DFT code, 3 runs (289 atoms): 52 to 58 s each on one H100.", "r²SCAN relaxation in our DFT code, 17 runs (289 to 290 atoms): 17 to 45 s each on one H100.", "HSE06 relaxation in our DFT code (289 atoms): 642 s on 32 vCPUs (AMD EPYC).", "HSE06 single point with a search for lower states in our DFT code, 3 runs (289 to 290 atoms): 76 to 87 s each on one H200.", "HSE06 relaxation in our DFT code, 9 runs (289 to 290 atoms): 26 to 140 s each on one H100.", "HSE06 single point with a search for lower states in our DFT code, 6 runs (289 to 290 atoms): 72 to 88 s each on one H100.", "HISS single point with a search for lower states in our DFT code, 6 runs (289 to 290 atoms): 91 to 125 s each on one H100.", "TASK single point with a search for lower states in our DFT code, 5 runs (289 to 290 atoms): 21 to 40 s each on one H100.", "TASK single point with a search for lower states in our DFT code (289 atoms): 222 s on 32 vCPUs (AMD EPYC).", "r²SCAN displacements of hydrogen in our DFT code (290 atoms): 1,150 s on 16 vCPUs (Intel Xeon 6975P-C).", "HSE06 relaxation in our DFT code, 3 runs (290 atoms): 25 to 29 s each on one H200."]}